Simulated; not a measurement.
{"formula": "Sr3Mg4Au4", "space_group": "Immm", "property": "plasma frequency and Fermi velocity", "method": {"name": "r²SCAN", "program": "The DFT code and BoltzTraP2 26.3.1", "known_error": "In our tests on 28 metals, its plasma frequencies missed the measured ones by 13% in the median and were mostly too high, most of all in the magnets Fe and FeSn, at 1.7 and 2.6 times the measured."}, "notes": ["BoltzTraP2 interpolated the bands from 903 irreducible k-points. The sums over the Fermi surface are at 300 K, without spin–orbit coupling. The plasma frequency is Drude's, unscreened. All electrons are taken to have one mean free path λ, which isn't calculated. Correlations that make electrons heavier are left out."], "values": {"plasma_frequency_eV": 3.46, "rms_fermi_velocity_1e5_m_per_s": 5.12, "resistivity_times_mean_free_path_1e-16_ohm_m2": 23.1, "lowest_plasma_frequency_eV": 3.03, "highest_plasma_frequency_eV": 4.16, "resistivity_times_mean_free_path_along_best_axis_1e-16_ohm_m2": 16.9, "resistivity_times_mean_free_path_along_worst_axis_1e-16_ohm_m2": 28.9}, "structure": {"cell": {"a": 4.369, "b": 8.229, "c": 15.312}, "sites": [["Sr", "2a", 0, 0, 0], ["Sr", "4j", 0.5, 0, 0.3824], ["Mg", "8l", 0, 0.3084, 0.3223], ["Au", "4h", 0, 0.2035, 0.5], ["Au", "4i", 0, 0, 0.2254]], "relaxed_in": "r²SCAN", "starting_structure": "a calculated one from the Alexandria database"}, "ground_state": {"method": "r²SCAN", "program": "dft", "energy_above_hull_meV_per_atom": 3, "magnetic_order": "none"}, "notes_on_the_results": {"notes": ["The plasma frequency is 4.16 eV along a, 3.06 along b and 3.03 along c, with a root mean square of 3.46. On their own k-mesh, these sums have 0.44 states per eV and atom at the Fermi level.", "The resistivity times λ is 16.9 × 10⁻¹⁶ Ω m² along a, 28.0 along c and 28.9 along b, with a harmonic mean of 23.1."]}, "run_times": {"this_property": ["r²SCAN single point with band energies, 7 runs (11 atoms, 192 k-points): from 11 s (bands at 60 k-points) to 29 s (bands at 320 k-points) on 16 vCPUs (AMD EPYC), summing to 2.5 min.", "BoltzTraP2, band interpolation and Boltzmann transport, 4 runs (11 atoms, 7 bands): from 6 s (60 irreducible k-points) to 8 s (903 irreducible k-points) on 4 vCPUs (Intel Xeon), summing to 26 s.", "Together these used 42 vCPU-minutes."]}}